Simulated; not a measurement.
{"formula": "YbPO4", "space_group": "I4_1/amd", "property": "a calculation that gave no result", "of": "the optical frequencies, with the atoms that move in each", "method": {"name": "lattice dynamics at Γ, starting from the crystal as relaxed in r²SCANh", "program": "our DFT code", "in_general": "The harmonic frequencies at the zone centre of the primitive cell are calculated in the ground state's own method and magnetic order, for a metal or an insulator. They leave out the longitudinal shift, anharmonicity and the rest of the zone, so they can't show that a crystal is stable. Against 15 or more crystals' measurements, r²SCAN's and HSE06's highest frequency was typically 2 or 3% off, more if soft. Our DFT code gives the force constants, or VASP the forces on displaced atoms, from which our own scripts take them. The scripts impose the crystal's symmetry and the acoustic sum rule, and find the modes."}, "notes": ["Its times may leave out other runs that it had begun."], "structure": {"origin_choice": 2, "cell": {"a": 6.816, "c": 5.957}, "sites": [["Yb", "4a", 0, 0.75, 0.125], ["P", "4b", 0, 0.25, 0.375], ["O", "16h", 0, 0.0742, 0.2137]], "relaxed_in": "r²SCANh", "starting_structure": "a measured one from the Crystallography Open Database"}, "notes_on_the_results": {"notes": ["It was stopped before it finished."]}, "run_times": {"this_calculation": ["Our DFT code, r²SCANh finite-difference Γ-point phonons with their ground state, unfinished (24 atoms, 16 k-points, spin-polarised): 10 h on 32 vCPUs (Intel Xeon)."]}}